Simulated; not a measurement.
{"formula": "Li4MnRhO6", "space_group": "C2", "property": "refractive index and optical absorption", "method": {"name": "r²SCAN+U by independent particles, moved to HSE06's gap, without excitons, local fields, phonons or spin–orbit coupling", "program": "dft", "known_error": "We have no test on magnets, and in our tests on 54 other crystals with direct gaps over 1.2 eV, it missed the refractive index measured below the gap by 3% on average."}, "notes": ["The onsets share the error of HSE06's gap. In our tests on 44 magnetic insulators of 3d metals, HSE06 missed the measured gap, mostly an edge of absorption, by 0.7 eV on average, and was usually too wide.", "The remaining notes are on the crystal's structure and ground state.", "r²SCAN+U can choose the wrong magnetic order, or give one to a crystal that really has none."], "caution": "Some of these results are doubtful; see the notes after them.", "structure": {"cell": {"a": 5.046, "b": 8.628, "c": 5.046, "beta": 110.08}, "sites": [["Li", "2a", 0, 0, 0], ["Li", "2a", 0, 0.3204, 0], ["Li", "2a", 0, 0.6662, 0], ["Li", "2b", 0, 0.1677, 0.5], ["Mn", "2b", 0, 0.4957, 0.5], ["Rh", "2b", 0, 0.8335, 0.5], ["O", "4c", 0.2264, 0.6579, 0.7297], ["O", "4c", 0.2375, 0.4885, 0.2738], ["O", "4c", 0.2403, 0.343, 0.7326]], "relaxed_in": "r²SCAN+U (U = 1.7 eV on Mn)", "starting_structure": "a calculated one from the Open Quantum Materials Database"}, "values": {"refractive_index_at_long_wavelengths": 2.35, "electronic_permittivity": 5.53, "refractive_index_at_589_nm": 2.62, "refractive_index_at_589_nm_by_polarisation": {"along c": 2.35, "perpendicular to the bc plane": 2.75, "along b": 2.74}, "birefringence_at_long_wavelengths": 0.246, "birefringence_at_589_nm": 0.399, "abbe_number": null, "onset_of_direct_absorption_at_1_per_μm_eV": 1.72, "onset_above_band_gap_eV": 0.02, "onset_of_direct_absorption_at_10_per_μm_eV": 2.12, "direct_absorption_at_589_nm_per_μm": 9.0, "efficiency_of_an_ideal_solar_cell_0.5_μm_thick_by_direct_absorption_percent": 23.8}, "ground_state": {"method": "r²SCAN+U", "program": "dft", "energy_above_hull_meV_per_atom": 12, "magnetic_order": "antiferromagnetic"}, "notes_on_the_results": {"notes": ["Every transition is moved up by 1.44 eV, which makes the least direct gap 1.70 eV, as in HSE06. That is also its band gap.", "The transition across r²SCAN+U's least direct gap is forbidden or nearly so: its Kane energy 2|p|²/m is under 0.01 eV. No transition at that point up to 3.0 eV higher has a mean Kane energy of 1 eV.", "Some polarisation reaches 1 per μm at 1.70 eV, and at 1.92 eV all of them do, a spread of 0.22 eV. The first polarisation lies nearly perpendicular to the bc plane and the last at 4° from c, 88° apart.", "Up to 9 eV, the mean ε₂, smoothed by 0.1 eV, has 5 peaks, of which the lowest in energy and the most prominent are 1.6 at 2.1 eV, 4.2 at 3.7 eV, 2.8 at 4.5 eV and 8.5 at 6.5 eV.", "Light of 589 nm lies above the direct gap, so the index there is the real part of a complex one, which we haven't tested and which can change fast with the wavelength. The mean index doesn't rise from 656 nm to 486, where it is 2.60 and 2.16, so it has no Abbe number.", "Sunlight (AM1.5G) offers 22.5 mA/cm² above the band gap of 1.70 eV, of which a film 500 nm thick on a mirror, with no reflection at its front, absorbs 18.5. With only the radiative loss of a perfect absorber with that gap, a film's efficiency would be 23.8%. That is as uncertain as the absorption near the edge.", "The shift exceeds the gap that it corrects, so the strength of the absorption near the edge is uncertain. Where that absorption is strong, the index is uncertain too, even at long wavelengths. In a magnet one shift for all transitions is crude, and those within an ion's own shell, which colour many such crystals, are missing.", "HSE06 can hold up moments and open a false gap in a compound of a 4d or 5d metal that is really a metal, as many ruthenates and molybdates are.", "The remaining notes are on the crystal's structure and ground state.", "The crystal has moments on Rh, which has no U, and in our tests on such compounds so narrow a gap in r²SCAN+U was typically a seventh of HSE06's.", "The ground state leaves out spin–orbit coupling, which is strong on Rh, and can change or remove the moments, and with them the order and any gap."]}, "run_times": {"this_property": ["HSE06 single point with band energies (24 atoms, 36 k-points, bands at 6 k-points, spin-polarised): 48 s on 16 vCPUs (AMD EPYC).", "r²SCAN+U single point with independent-particle optics (24 atoms, 500 k-points, 154 bands, k·p interpolation between the k-points, spin-polarised): 2.0 min on 16 vCPUs (AMD EPYC).", "r²SCAN+U single point with independent-particle optics (24 atoms, 500 k-points, 1 k-point for the optics, 47 empty bands, spin-polarised): 83 s on 16 vCPUs (AMD EPYC).", "Together these used 68 vCPU-minutes."]}}